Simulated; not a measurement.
{"title": "Cl₂ breaking its Cl–Cl bond, on bare monoclinic ZrO₂(001)", "sort": "an etchant's dissociation", "process": "chemical etching, by neutral molecules or atoms in a vacuum, with no ions, light or solvent", "equation": "the surface + Cl₂(g) → Cl (on 1 O and 2 Zr) + Cl (on 1 Zr)", "notation": "A star marks an atom that is bound to the rest of the solid, a dot a dangling bond, and (g) one molecule or atom in the gas.", "surface": "bare monoclinic ZrO₂(001).", "molecules": ["Cl₂, chlorine"], "series": [{"series": "A molecule breaks one of its bonds on a bare surface (the surface: bare monoclinic ZrO₂(001))", "what_changes": "the etchant", "here": "Cl₂"}, {"series": "A molecule breaks one of its bonds on a bare surface (the etchant: Cl₂)", "what_changes": "the surface and its site", "here": "bare monoclinic ZrO₂(001)"}], "method": {"slab": "The slab was cut from the bulk crystal, with 4 trilayers, of which the lowest is held. Its back is bare and relaxed. For this record DFT relaxed all but the 24 held atoms of the slab's 96 (Zr₃₂O₆₄), in a periodic cell of 10.26 by 10.46 Å at 90° (1.07 nm²) that is 25 Å high. The cell's sides and the held atoms' places were set beforehand, with our DFT code, another plane-wave PAW code.", "dft": "Plane-wave PAW DFT in VASP 6.6.1, with a cutoff of 500 eV, the Γ point alone, Gaussian smearing of 0.01 eV and a dipole correction. Each gas is one molecule in a box, at the same cutoff. The PAW datasets are VASP's Cl_h, O_GW_new and Zr_sv_GW, whose projectors are applied in real space on slabs. Structures were converged on r²SCAN+rVV10's own forces, to 0.03 eV/Å unless a doubt says otherwise, by our optimiser, in which a learned potential only chooses the next point. Each energy is then a single point from a fresh start, with its total moment held at a whole number. Where a closed shell on a slab had orbitals that polarise easily, or a narrow gap, a start with opposed moments was tried too, and a triplet if that won, if the gap was narrow or, in r²SCAN+rVV10, if one atom had filled and empty levels close together. A molecule with a small gap was tried at other total moments. Other methods began from r²SCAN+rVV10's moments, and on a slab kept an open shell's total. The lowest state is given, and that search can miss a lower one. The values in HSE06-D3(BJ), rev-vdW-DF2 and RPBE are such single points on r²SCAN+rVV10's structures, and not those methods' own minima or saddles. RPBE has no dispersion term, so can put a state that dispersion binds, as it does a large adsorbed molecule, far too high. Short launches in RPBE start each run, seed its spins, and print the charges of r²SCAN+rVV10's orbitals, which they then hold still. Their energies and forces, of which VASP can warn, aren't used. HSE06's exact exchange is on VASP's coarser grid (PRECFOCK = Fast), which by an estimate puts about 1% of such cases off by 0.02 to 0.05 eV, or over 10% of a small value.", "search": "Paths were searched with the potential PET-MAD (PET-MAD-S 1.6, learned from r²SCAN without spin), with D3(BJ) added. From 8 choices of reacting atoms it relaxed 112 poses with the bonds half made, tried to climb from 19 of them to saddles, and drove the bonds from 10 other starts, and found 7 paths, repeats included. One of the lowest paths was then tried in DFT. A lower path, or another reaction altogether, may exist. Any barrier between the gas and the path's start wasn't searched for in DFT. Beside those counts, a second search from 40 new starts, with another learned potential, offered DFT two further paths. The lowest product was sought from poses of the whole gas, and then by 215 relaxations in another learned potential, with the fragments set down at random sites or as in like cases' products. DFT relaxed 3 of the forms that those searches gave. The times that are listed leave out those searches' runs on the potentials.", "zero_point_terms": "They are harmonic, from the vibrations of 9 atoms at and around the reacting bonds, with all the others held. DFT's are from central differences of 0.03 Å, which soften the turning of an X–H, so that a free H₂'s or HF's reads up to about 200i cm⁻¹. "}, "known_errors": ["This sort of step hasn't been checked against measurements. Where 17 saddles from the same search were set against experiments, mostly for small molecules on silicon and metals, r²SCAN+rVV10's energy from the gas was off by 0.38 eV on average (70% of their mean size), and too low in 16. These checks, and any counts of repeated searches, are from calculations in our DFT code, another code. The quickest 26 of 28 steps that were searched afresh in both codes had the same sort of outcome, though in one a search found only a part of the path. Their r²SCAN+rVV10 barriers and other energies differed by a mean 0.018 eV (under 2%), and by at most 0.05 eV but for two reaction energies (0.13 and 0.28 eV), whose searches probably found different products. The other 2 weren't compared.", "In a random 44 steps with a whole barrier, a harder search from another seed moved that by a mean 0.04 eV (3%), and lowered no highest saddle by over 0.05 eV, but in two it found only a barrier 0.3 or 0.5 eV (5 or 48%) higher. Of eight with a partial or stray path, it lowered one by 1.05 eV (75% of those barriers' mean). Of 11 with no barrier, it gave a saddle in one. ", "Energies are electronic ones, extrapolated to no smearing, with no zero-point, thermal or entropy terms and no spin–orbit coupling. They hold for this slab and coverage, and the slab's size wasn't varied for this case."], "reacting_bonds": {"mechanism_searched": "One Cl–Cl bond parts. The halves were drawn towards open atoms of the surface, but are free to end anywhere, or to part further.", "site_and_mechanism": "with Cl drawn to Zr and Cl to O", "bonds_to_break": ["Cl97–Cl98"], "pairs_that_the_search_drew_together": ["Zr85–Cl97", "O93–Cl98"]}, "outcome": "No barrier was found along this path. DFT followed it downhill to the reacted state. It starts 0.16 eV below the reactants apart, with the gas's nearest atom 3.3 Å from one of the surface's. The gas can also stay whole, as the adsorbed complex, and the barrier from that is unknown. At the path's end the molecule's bond is only stretched, by 27%. Its full parting wasn't followed, and may have a barrier, and a much lower product. The lowest product found is Cl (on 1 O and 1 Zr) + Cl (on 2 Zr).", "values": [{"quantity": "barrier from the path's start to its end", "definition": "No saddle was found, in r²SCAN+rVV10. The other methods didn't test that.", "eV": {"r²SCAN+rVV10": 0.0}}, {"quantity": "adsorption energy", "definition": "The energy of the adsorbed complex less that of the reactants apart. It's negative where the gas binds, before it reacts. Only places near the reacting sites were searched.", "eV": {"r²SCAN+rVV10": -0.77, "HSE06-D3(BJ)": -0.69, "rev-vdW-DF2": -0.71, "RPBE": -0.09}, "agreement": "The slab's 3 methods with dispersion agree on the sign, and span 0.08 eV, or 10% of r²SCAN+rVV10's value. RPBE, without dispersion, has the same sign as r²SCAN+rVV10.", "zero_point_term_to_add_eV": {"r²SCAN+rVV10": 0.02}}, {"quantity": "reaction energy", "definition": "The energy of the path's end less that of the reactants apart. It's negative where the step releases energy. The product is the minimum in which this path ends, and may not be the lowest.", "eV": {"r²SCAN+rVV10": -1.09, "HSE06-D3(BJ)": -0.98, "rev-vdW-DF2": -0.92, "RPBE": 0.01}, "agreement": "The slab's 3 methods with dispersion agree on the sign, and span 0.17 eV, or 16% of r²SCAN+rVV10's value.", "zero_point_term_to_add_eV": {"r²SCAN+rVV10": 0.03}}, {"quantity": "reaction energy to the lowest product found", "definition": "The energy of the same bond's splitting, to the lowest product of a separate search over sites and conformers, which a learned potential proposed and DFT relaxed. No path to that product was calculated. This case's series take this value. In it Cl97 is bonded to Zr85 and Zr82; Cl98 is bonded to O90 and Zr87. The lowest product also has Zr87–O92 formed, and Zr85–O92 parted, which its energy includes.", "eV": {"r²SCAN+rVV10": -2.29, "HSE06-D3(BJ)": -2.45, "rev-vdW-DF2": -1.93, "RPBE": -0.9}, "agreement": "The slab's 3 methods with dispersion agree on the sign, and span 0.52 eV, or 23% of r²SCAN+rVV10's value. RPBE, without dispersion, has the same sign as r²SCAN+rVV10."}], "states": {"about": "All of these are r²SCAN+rVV10's, unless a key names another method. An atom's number is its place in the cell, and a bonded neighbour is any atom within about 1.3 times the sum of the covalent radii, which at a saddle can be a mere contact. Energies count from the surface before the step, with any arriving gas far away. A slab's gap and edges are those of the whole thin slab at its k-points, surface states and underside included, so they aren't the material's own. Where a molecule has no bound empty level, its LUMO is a state of its box. The dipole is the whole cell's, and is positive where its positive end is on top. Bader's charges are from VASP's smooth valence density, in basins that critic2 found, and in tests lay up to 0.23 e from those of our DFT code (about 6% of Si's, and 10% of H's). ", "in_order": [{"state": "the surface before the step", "is": "a minimum", "bonded_neighbours_Å": {"Zr85": "O77 1.97, O93 1.99, O74 2.07, O92 2.10, O69 2.29", "O93": "Zr85 1.99, Zr81 2.07"}, "bader_charges_e": {"Zr85": 2.6, "O93": -1.27}, "gap_eV": {"r²SCAN+rVV10": 3.98, "HSE06-D3(BJ)": 5.05}, "band_edges_from_the_vacuum_eV": {"r²SCAN+rVV10": {"highest_filled": -7.34, "lowest_empty": -3.37}, "HSE06-D3(BJ)": {"highest_filled": -8.05, "lowest_empty": -3.0}}, "dipole_e_Å": 0.0}, {"state": "the arriving gas", "is": "a molecule of Cl₂", "lengths_Å": {"Cl97–Cl98": 1.99}, "bonded_neighbours_Å": {"Cl97": "Cl98 1.99", "Cl98": "Cl97 1.99"}, "bader_charges_e": {"Cl97": 0.0, "Cl98": 0.0}, "homo_lumo_gap_eV": {"r²SCAN+rVV10": 3.5, "HSE06-D3(BJ)": 4.8}}, {"state": "the adsorbed complex", "is": "a minimum off the path, the lowest that was found with the gas whole, which may lie at another site", "energy_eV": -0.77, "lengths_Å": {"Cl97–Cl98": 2.08, "Cl98–Zr87": 2.68, "Cl98–O90": 2.32}, "bonded_neighbours_Å": {"Zr87": "O79 1.98, O95 1.99, O76 2.08, O90 2.21, O71 2.25, Cl98 2.68", "O90": "Zr82 2.01, Zr87 2.21", "Cl97": "Cl98 2.08", "Cl98": "Cl97 2.08, Zr87 2.68"}, "bader_charges_e": {"Zr87": 2.59, "O90": -1.2, "Cl97": -0.1, "Cl98": -0.04, "sum over the atoms from the gas": -0.13}, "gap_eV": {"r²SCAN+rVV10": 3.15, "HSE06-D3(BJ)": 4.3}, "dipole_e_Å": -0.06, "other_bonds_since_the_reactants": "Zr87–Cl98 formed"}, {"state": "the path's start", "is": "no minimum, but the point from which DFT's free relaxation began, as the potential's search placed it", "energy_eV": -0.16, "lengths_Å": {"Cl97–Cl98": 1.99, "Zr85–Cl97": 4.34, "O93–Cl98": 3.6}}, {"state": "the path's end", "is": "a minimum", "energy_eV": -1.09, "lengths_Å": {"Cl97–Cl98": 2.53, "Zr85–Cl97": 3.13, "O93–Cl98": 3.09}, "bonded_neighbours_Å": {"Zr85": "O77 2.01, O93 2.06, O74 2.09, O92 2.16, O69 2.66, Cl98 2.54, Cl97 3.13", "O93": "Zr81 1.97, Zr85 2.06", "Cl97": "O90 1.79, Zr82 2.63, Zr85 3.13", "Cl98": "Zr85 2.54"}, "bader_charges_e": {"Zr85": 2.62, "O93": -1.25, "Cl97": 0.06, "Cl98": -0.52, "sum over the atoms from the gas": -0.45}, "gap_eV": {"r²SCAN+rVV10": 3.35, "HSE06-D3(BJ)": 4.48}, "dipole_e_Å": -0.22, "other_bonds_since_the_reactants": "Zr82–Cl97, Zr85–Cl98 and O90–Cl97 formed"}]}, "structures": {"about": "Positions in Å of the reacting groups and the atoms that hold them, with the vacuum along +z. The minima and saddles are r²SCAN+rVV10's. The slab is periodic in its plane, so two bonded atoms may be printed a cell apart.", "the path's start": "O69 2.93 1.26 13.37; O74 3.17 -1.27 14.01; O77 5.32 1.53 14.30; Zr81 1.61 2.85 14.91; Zr82 1.62 -2.39 14.91; Zr85 4.04 0.27 15.10; O90 0.43 -1.04 15.77; O92 5.55 -1.03 15.76; O93 2.81 1.56 15.98; Cl97 2.02 0.29 18.94; Cl98 3.13 1.81 19.56", "the path's end": "O69 2.80 1.32 13.35; O74 3.31 -1.27 14.09; O77 5.24 1.53 14.36; Zr81 1.65 2.78 14.87; Zr82 1.80 -2.57 14.83; Zr85 4.14 0.17 15.35; O90 0.15 -1.19 15.78; O92 5.97 -0.96 15.59; O93 2.91 1.72 15.93; Cl97 1.57 -0.86 16.82; Cl98 3.90 -0.57 17.76"}, "run_times": ["search for the step's paths with the learned potential PET-MAD and D3(BJ) (98 atoms): 1,982 s on 16 vCPUs (AMD EPYC).", "starts for a second search with the learned potential PET-MAD and D3(BJ) (98 atoms): 378 s on 8 vCPUs (AMD EPYC).", "searches for saddles and their ends with a learned potential, and not DFT (98 atoms): 152 s on one shared H100.", "single points on a second search's paths with the learned potential PET-MAD and D3(BJ) (98 atoms): 115 s on 4 vCPUs (AMD EPYC).", "r²SCAN+rVV10 relaxation in VASP, with the learned potential PET-MAD choosing the steps, 7 runs (96 to 98 atoms): 242 to 812 s each on 32 vCPUs (AMD EPYC).", "r²SCAN+rVV10 single point in VASP, after a rough start in RPBE, 9 runs (96 to 98 atoms): 177 to 711 s each on 32 vCPUs (AMD EPYC, Intel Xeon).", "r²SCAN+rVV10 relaxation of a molecule in VASP, with the learned potential PET-MAD choosing the steps (2 atoms): 92 s on 8 vCPUs (AMD EPYC).", "r²SCAN+rVV10 single point of a molecule in VASP, after a rough start in RPBE (2 atoms): 130 s on 8 vCPUs (AMD EPYC).", "r²SCAN+rVV10 search for saddles and their ends in VASP, with the learned potential PET-MAD choosing the steps (98 atoms): 1,404 s on 32 vCPUs (AMD EPYC).", "rev-vdW-DF2 single point in VASP, after a rough start in RPBE, 4 runs (96 to 98 atoms): 161 to 623 s each on 16 vCPUs (AMD EPYC, Intel Xeon).", "RPBE single point in VASP, after a rough start in RPBE, 4 runs (96 to 98 atoms): 148 to 594 s each on 16 vCPUs (AMD EPYC, Intel Xeon).", "HSE06-D3(BJ) single point in VASP, after a rough start in RPBE, 4 runs (96 to 98 atoms): 435 to 2,026 s each on 32 vCPUs (AMD EPYC).", "rev-vdW-DF2 single point of a molecule in VASP, after a rough start in RPBE (2 atoms): 137 s on 8 vCPUs (AMD EPYC).", "RPBE single point of a molecule in VASP, after a rough start in RPBE (2 atoms): 50 s on 8 vCPUs (AMD EPYC).", "HSE06-D3(BJ) single point of a molecule in VASP, after a rough start in RPBE (2 atoms): 31 s on 8 vCPUs (AMD EPYC).", "r²SCAN+rVV10 force constants by finite differences in VASP, 3 runs (96 to 98 atoms): 4,018 to 4,951 s each on 32 vCPUs (AMD EPYC, Intel Xeon).", "r²SCAN+rVV10 force constants by finite differences in VASP (2 atoms): 271 s on 8 vCPUs (AMD EPYC)."]}